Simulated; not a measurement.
{"formula": "CeAc3O6", "space_group": "R-3", "property": "electric field gradients and quadrupole couplings", "method": {"name": "r²SCAN+U (U = 1 eV on Ce)", "program": "dft", "known_error": "In our tests on 74 crystals, none a known magnet or with a U, 83 quadrupole couplings lay typically 10% from the measured ones, but small ones can be far off, and in four salts with nearly degenerate d orbitals Fe's Mössbauer splittings were mostly 1.6 to 3 times too large."}, "notes": ["The gradients are for atoms at rest. Vzz is the tensor's principal value of largest size. A coupling is the size of eQVzz/h, for the isotope's tabulated quadrupole moment Q (Stone, IAEA, INDC(NDS)-0833, 2021). A site's number counts its element's sites in the structure's order.", "Spin–orbit coupling is left out, which can move the gradients at and beside Ce. In our tests it moved some heavy elements' by next to nothing, and Bi's in Bi₂Se₃ by over half.", "We haven't compared a gradient at Ac with measurement, so the known error doesn't cover it.", "The gradients are those of the magnetic state, whose order, uneven filling of the orbitals or slight distortion can give a site a gradient or an asymmetry that the structure's symmetry forbids. Where it makes a site's atoms differ, the largest is given. An NQR line leaves out the hyperfine field of that order, which would split it.", "The remaining notes are on the crystal's structure and ground state.", "In our tests on UO₂, CeO₂ and CeF₃, the gap in r²SCAN+U was about 1 to 3 eV too narrow (against the measured gaps in Chen and Kaltsoyannis, J. Phys. Chem. C 126, 11426, 2022; Lukens et al., Chemical Science, 2023; and Itoh et al., Journal of Luminescence, 2009).", "r²SCAN+U can choose the wrong magnetic order, or give one to a crystal that really has none."], "caution": "Some of these results are doubtful; see the notes after them.", "structure": {"cell": {"a": 10.584, "c": 12.31}, "sites": [["Ce", "3a", 0, 0, 0], ["Ce", "3b", 0, 0, 0.5], ["Ac", "18f", 0.0379, 0.2657, 0.2095], ["O", "18f", 0.0271, 0.1843, 0.874], ["O", "18f", 0.0302, 0.2158, 0.4069]], "relaxed_in": "r²SCAN+U (U = 1 eV on Ce)", "starting_structure": "a calculated one from the Alexandria database"}, "values": {"sites": {"Ce1": {"Vzz_1e21_V_per_m2": null}, "Ce2": {"Vzz_1e21_V_per_m2": null}, "Ac": {"Vzz_1e21_V_per_m2": -30.6, "asymmetry": 0.36}, "O1": {"Vzz_1e21_V_per_m2": -1.79, "asymmetry": 0.63, "Vzz_axis": "at 21° to its shortest bond (to Ce)", "isotope": "17O", "quadrupole_coupling_size_MHz": 1.11, "highest_NQR_line_MHz": 0.312}, "O2": {"Vzz_1e21_V_per_m2": -0.85, "asymmetry": 0.8, "Vzz_axis": "at 27° to its shortest bond (to Ce)", "isotope": "17O", "quadrupole_coupling_size_MHz": 0.525, "highest_NQR_line_MHz": 0.144}}}, "ground_state": {"method": "r²SCAN+U", "program": "dft", "energy_above_hull_meV_per_atom": 16, "magnetic_order": "ferromagnetic", "kind_of_order_is_decided_in_this_method": false}, "notes_on_the_results": {"notes": ["In 10²¹ V/m², Vzz comes out as −15.3 (asymmetry 0.00) at Ce1 and +16.9 (asymmetry 0.00) at Ce2. That isn't given as a value, since the f shell may be partly filled, and this calculation can't be relied on for which of its orbitals are filled.", "By Löwdin's projections, O1's p orbital along the axis of Vzz holds 1.63 electrons, and the two across it 1.63 each on average; O2's p orbital along the axis of Vzz holds 1.63 electrons, and the two across it 1.63 each on average. These counts move charge from anions to cations, so they compare only between sites with like neighbours, and to about 0.03 electron. In our tests an imbalance of under 0.2 electron followed the gradient poorly.", "Where the asymmetry is near 1, Vzz's sign and axis say little.", "The remaining notes are on the crystal's structure and ground state.", "The magnetic order is undecided, since the lowest states are too close to rank with confidence.", "The electrons with a U may settle in several states, and this is the lowest that a search found in this cell."]}, "run_times": {"this_property": ["r²SCAN+U single point with electric field gradients (20 atoms, 108 k-points, spin-polarised): 47 s on 16 vCPUs (Intel Xeon).", "r²SCAN+U single point (20 atoms, 108 k-points, spin-polarised): 46 s on 16 vCPUs (Intel Xeon).", "Together these used 25 vCPU-minutes."]}}